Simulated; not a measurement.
{"formula": "SnTe", "space_group": "Fm-3m", "property": "the elastic constants, and the bulk, shear and Young's moduli, in HSE06", "method": {"name": "small strains in HSE06, starting from the crystal as relaxed in HSE06", "program": "dft", "run_in": "HSE06", "as_run": ["The DFT code strained the relaxed crystal in HSE06. Its stresses are corrected for a coarse k-mesh by runs of r²SCAN."], "by_quantity": ["bulk modulus, elastic constant C₁₁, elastic constant C₁₂, elastic constant C₁₃, elastic constant C₃₃, elastic constant C₄₄, elastic constant C₆₆, isotropic Poisson's ratio, isotropic shear modulus, isotropic Young's modulus: HSE06; perhaps up to 10% too high, since a strain may close the gap in r²SCAN, which corrects its k-mesh"], "in_general": "The crystal is relaxed in HSE06, with D3 dispersion if its ground state is in HSE06+D3 or has layers, chains or molecules, and strained slightly along each independent direction, in its magnetic order. Each cell's atoms are relaxed on a coarse k-mesh, and r²SCAN's change of stress on a fine one corrects for that, except in magnetic, correlated or nearly gapless insulators. The moduli are Hill's means at 0 K. The DFT code relaxes the crystal and each strained cell's atoms, and gives the stresses. Our own scripts combine them and fit the constants."}, "notes": ["The DFT code strained the relaxed crystal in HSE06. Its stresses are corrected for a coarse k-mesh by runs of r²SCAN."], "caution": "Some of these results are doubtful; see the notes after them.", "values": {"bulk_modulus_in_HSE06_in_GPa": 44, "shear_modulus_in_HSE06_in_GPa": 31, "Young's_modulus_in_HSE06_in_GPa": 75}, "structure": {"cell": {"a": 6.355}, "sites": [["Sn", "4a", 0, 0, 0], ["Te", "4b", 0.5, 0.5, 0.5]], "relaxed_in": "HSE06", "starting_structure": "a measured one from the Crystallography Open Database"}, "notes_on_the_results": {"notes": ["Elastic constants in GPa (atoms relaxed under strains of about 1%): C₁₁ = 128, C₁₂ = 2.2, C₄₄ = 18.5.", "A polycrystal, by Hill's mean: bulk modulus 44.2 GPa, shear modulus 31.1 GPa, Young's modulus 75.5 GPa, Poisson's ratio 0.22. The crystal is so anisotropic that the mean is only a rough guide, since Reuss's and Voigt's bounds put the shear modulus between 25.8 and 36.3 GPa.", "Held at the hybrid's lattice and not its own, and with its atoms relaxed, r²SCAN gives a bulk modulus of 45.5 GPa and a shear modulus of 31.1 GPa."]}, "run_times": {"this_calculation": ["r²SCAN relaxation in a fixed cell for the elastic constants, 3 runs (2 atoms, 9×9×9 k-mesh, 1 step): 2 to 8 s each on 4 vCPUs (Intel Xeon), summing to 15 s.", "HSE06 relaxation in a fixed cell for the elastic constants, 2 runs (2 atoms, 5×5×5 k-mesh, 1 step): 6 to 15 s each on 16 vCPUs (Intel Xeon).", "r²SCAN single point for the elastic constants, 4 runs (2 atoms): from 1 s to 6 s (both of those: 5×5×5 k-mesh) on 4 vCPUs (Intel Xeon), summing to 13 s.", "Together these used 7.5 vCPU-minutes."]}}